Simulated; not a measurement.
{"formula": "BaZnO2", "space_group": "Pnma", "property": "lattice thermal conductivity", "of": {"temperature_K": 600}, "method": {"name": "the phonons' Boltzmann equation with three-phonon, four-phonon and isotope scattering, and wave-like tunnelling between branches, on forces from r²SCAN", "program": "The DFT code, phono3py 4.13 and FourPhonon 1.3, with our own scripts for the force constants", "known_error": "In our tests near 300 K, some in PBEsol, crystals that were too anharmonic for this method or had imaginary modes came out at 0.3 to 4 times the measured value."}, "notes": ["The crystal is taken as perfectly ordered, and any mixing of its elements on one kind of site, as in a solid solution, would usually lower the conductivity, and greatly if their masses differ widely.", "Wavevectors q are in the reciprocal axes of the conventional cell.", "The remaining notes are on the crystal's structure and ground state.", "The gap in r²SCAN is typically 20 to 30% too narrow, by our tests."], "caution": "Some of these results are doubtful; see the notes after them.", "structure": {"cell": {"a": 6.021, "b": 3.486, "c": 12.434}, "sites": [["Ba", "4c", 0.0722, 0.25, 0.1576], ["Zn", "4c", 0.3946, 0.25, 0.9286], ["O", "4c", 0.2012, 0.25, 0.5129], ["O", "4c", 0.2497, 0.25, 0.7954]], "relaxed_in": "r²SCAN", "starting_structure": "a calculated one from the Alexandria database"}, "values": {"conductivity_W_per_m_K": null}, "ground_state": {"method": "r²SCAN", "program": "dft", "energy_above_hull_meV_per_atom": 42, "magnetic_order": "none"}, "notes_on_the_results": {"notes": ["The conductivity isn't settled, since in displacements as large as thermal motion's at 600 K the cubic forces are 31.5% of the harmonic ones, and we trust force constants of the lattice at rest only up to 30%. The fitted force constants give no imaginary phonon.", "Its phonons' widths are on average 8.8% of their frequencies, where we trust this perturbation theory only up to 8%. The solution itself came to 1.97 W/(m K), as a mean over directions. That and the figures below may be far off, and count as no values. In our tests, crystals that were too anharmonic mostly came out at 0.4 to 0.9 times their measured conductivities, but CuI at 4 times. The force constants were fitted to the forces in 86 randomly displaced supercells, with Born charges found by perturbation theory with r²SCAN.", "By direction, the solution came to 1.70 W/(m K) along a, 2.50 along b and 1.71 along c.", "The heat capacity is 2.44 MJ/(m³ K). In displacements as large as classical thermal motion's, the cubic forces are 31% of the harmonic ones. The strongest bonds set that figure, which says little of a loosely held atom. Over all the modes, most of which carry little heat, the phonons' widths are on average 8.8% of their frequencies. Four-phonon collisions make 15% of the scattering of those that carry the heat.", "Half of the heat is carried by phonons below 49 cm⁻¹, and nine tenths below 121, in a spectrum that reaches 603 and whose widest gap runs from 484 to 538. Half is carried by free paths of over 12 nm, in modes that hold 1.1% of the heat capacity. Half is carried by phonons that are faster than 2.1 km/s, and half by those that live longer than 4.9 ps. These medians follow whichever modes still carry the heat, so more scattering can raise them.", "By frequency, 34% of the heat is carried below 40 cm⁻¹, and from there, in steps of 20 cm⁻¹, the shares are 24, 12, 12, 8, 3, 2, 1 and 0%, with 5% above 200. By branch, counted from the lowest at each wavevector, the first 6 carry 17, 19, 13, 6, 11 and 2%, and the other 42 together 32%.", "These are the 8 modes with the largest shares of the heat on this mesh of 405 wavevectors, each with its number of equivalent wavevectors, its frequency, speed and lifetime, and their joint share: branch 3 at q = (0, 1/15, 0), ×2, 33 cm⁻¹, 5.0 km/s, 17 ps, 3.5%; branch 3 at q = (1/9, 0, 0), ×2, 26 cm⁻¹, 4.1 km/s, 19 ps, 2.4%; branch 5 at q = (1/9, 1/15, 1/3), ×8, 55 cm⁻¹, 3.9 km/s, 5.1 ps, 2.3%; branch 5 at q = (0, 1/15, 1/3), ×4, 49 cm⁻¹, 4.2 km/s, 6.9 ps, 2.2%; branch 5 at q = (1/9, 0, 1/3), ×4, 48 cm⁻¹, 3.9 km/s, 7.9 ps, 2.2%; branch 1 at q = (1/9, 0, 1/3), ×4, 23 cm⁻¹, 2.0 km/s, 29 ps, 2.2%; branch 2 at q = (1/9, 1/15, 1/3), ×8, 32 cm⁻¹, 2.5 km/s, 11 ps, 2.1%; branch 3 at q = (1/9, 1/15, 0), ×4, 41 cm⁻¹, 4.5 km/s, 7.1 ps, 2.0%. The modes nearest Γ also stand for the longer waves that the mesh misses, so their shares, and those of the lowest frequencies, depend on the mesh. The four-phonon rates are sampled at random, so the lifetime and share of a mode that is scattered mostly that way can be far off.", "It would be 15% higher without four-phonon scattering, the same with one isotope of each element, and 1% lower by relaxation times, which treat every collision as resisting the flow. Tunnelling between modes gives 20% of it, or 0.39 W/(m K), which is left out of the shares of the heat above. Our own correction for the longest sound waves, which phono3py's mesh samples poorly, gives 10% of the conductivity. In grains of 100 nm, whose walls scatter every phonon, it is 1.69 W/(m K), or 86% as much. That includes 0.39 W/(m K) of tunnelling, which was calculated again with the walls' scattering added to the modes' widths. Of the heat in those grains, tunnelling aside, half is carried below 57 cm⁻¹ and nine tenths below 136, and the lowest three branches carry 44%. With tunnelling, the conductivity within such a grain is 1.43 W/(m K) along a, 2.19 along b and 1.45 along c. Tunnelling isn't calculated again for the mean values without four-phonon scattering and with one isotope of each element, but is held at 0.39 W/(m K).", "By the fitted force constants, the lowest optical mode at Γ is 50 cm⁻¹, moving the atoms mostly along a, with 78% of its kinetic energy on Ba and 14% on Zn; and the lowest mode of the waves that double the cell, at q = (0, 0, 1/2), is 31 cm⁻¹, moving the atoms mostly along b, with 62% of its kinetic energy on Ba, 26% on Zn and 12% on O. Under 40 cm⁻¹ the fit can be off by tens of cm⁻¹, and can hide a weak instability. A mode can be low because its atoms are heavy, so these shares needn't show which atom is held most loosely.", "At 600 K its phonons are strongly damped. Heat then also shifts their frequencies, which is left out, and can change the value by a third or more.", "A separate calculation of its harmonic spectrum, by frozen waves, found no imaginary mode at its own wavevectors.", "The remaining notes are on the crystal's structure and ground state.", "The crystal lies 42 meV per atom above another structure of this formula, a measured one (COD 1540010) in space group P3_121."]}, "run_times": {"this_property": ["Drawing of randomly displaced supercells: 1 s on 4 vCPUs (AMD EPYC).", "r²SCAN single point, 56 runs: from 11 s (48 atoms, 4 k-points) to 24 s (80 atoms, 2 k-points) on 4 vCPUs (AMD EPYC), summing to 17 min.", "r²SCAN single point, 34 runs: from 7 s (64 atoms, 4 k-points) to 25 s (80 atoms, 4 k-points) on 16 vCPUs, summing to 6.3 min.", "r²SCAN DFPT permittivity and Born charges with their ground state (16 atoms, 64 k-points, further k-points of its own for the field's response): 20 s on 16 vCPUs (AMD EPYC).", "phono3py and FourPhonon, phonon Boltzmann transport with three-phonon scattering and randomly sampled four-phonon processes, after a fit of force constants to given forces (16 atoms, 405 three-phonon q-points): 3.7 min on 16 vCPUs (AMD EPYC).", "Together these used 3.9 vCPU-hours."]}}